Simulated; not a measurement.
{"fragment": "Al(Me-amd)", "formula": "AlC4H9N2", "covered_by": "N*, 12 in the cell, or 8.2 a nm²", "abbreviations": {"Me-amd": "N,N'-dimethylacetamidinate, C4H9N2"}, "face": "θ-CuAl₂(001)", "about": "Part of a network of reactions for the thermal atomic layer deposition of CuAl2 on itself. The slab was cut from the crystal at rev-vdW-DF2's lattice (a = 6.044, c = 4.870 Å), and is 7.1 Å thick, with its lowest 55% of atoms held and Al outermost. In rev-vdW-DF2 it had the lowest surface energy of 29 endings of 9 low-index faces that aren't polar, each in its smallest cell, at chemical potentials midway between those of the film's equilibria with its two neighbouring solids. In rev-vdW-DF2's tests of this slab with Cl, CO and an adatom, a finer k-mesh than the energies' moved an energy of adsorption by up to 0.07 eV (5.8%), a wider cell (where the site was the same) by 0.02 eV (1.8%), and more held layers by 0.10 eV (8.0%), where the percentages are of those energies' mean size. The film is taken to be this form of the crystal, though it may grow in another, or be amorphous.", "method": "Plane-wave PAW DFT in our DFT code. rev-vdW-DF2 made the structures and vibrations, from starts that learned potentials proposed, and r²SCAN+rVV10, optB88-vdW and RPBE are single points on those structures. optB88-vdW is close kin to rev-vdW-DF2, so their agreement shows little. RPBE has no dispersion, so it binds large fragments too weakly, to the slab and to each other. A star marks what is adsorbed. Energies are electronic, with no zero-point energy unless they say so. PET-MAD ran with D3 dispersion. The slab is Al64Cu24, with its lowest 48 atoms held, in a cell of 1.46 nm² by 27.5 Å, with a dipole correction. Its k-mesh is 3×3 for structures and 3×3 for energies, which are extrapolated from a Gaussian smearing of 0.2 eV. Each energy had a search for lower electronic states. rev-vdW-DF2's also tested for a magnet, and the other methods have spin only where it found one. In a bond or a structure the slab's atoms are marked (s) and the layer's (l), and z is from the slab's highest atom under the layer alone. Atoms count as bonded within 1.22 times the sum of their covalent radii plus 0.1 Å, and hollows of different stacking aren't told apart. Wavenumbers are with the slab held still, so by the reduced mass the stretch of a bond to one of its atoms is too low, by up to about half where that atom is much the lighter. The layer is held still too, so the stretch of a heavy atom's bond to one of its light atoms can be several times too low. The layer's copies are spectators, and whatever the equation names is added to them. Every structure has that same count, which stay whole on the slab but are arranged anew, and its energy is taken against the layer alone, as its own search arranged it, which needn't be the lowest way. What is added can squeeze the spectators into the rest of a small cell, which can cost more than on a wide face at this coverage. Only a metal atom that is added, bare or in a complex, may bond to spectators, and not if one of its ligands is their like. Any other bond to one counts as another species, and so as another step. Whether such a layer would form, or last at a process's temperature, isn't tested here.", "the_layer_alone_in_rev-vdW-DF2": {"copies_by_their_bonds": {"N to 3 Al": 8, "N to 3 Al and 1 Cu": 4}, "it_rebuilds_the_face": "It moves atoms of the slab by up to about 1.5 Å."}, "known_errors": ["Against 9 binding energies of H, O and small molecules on Ru, Rh and Ir, derived from measurements, the mean absolute error was 0.33 eV (29% of the mean size) in rev-vdW-DF2, 0.49 (43%) in r²SCAN+rVV10, 0.33 (29%) in optB88-vdW and 0.29 (25%) in RPBE. In rev-vdW-DF2, all of them were too strong. RPBE's error is mostly that of NH₃ and two alkanes, which it binds too weakly or not at all. In rev-vdW-DF2, 7 differences between them of over 0.2 eV (0.61 on average) were 25% off, and 100% had the right sign. So rev-vdW-DF2 missed our pass mark (0.2 eV and 25%, with differences under 50% off and 85% right in sign). Trends between faces are barely tested. No measured case had a halogen, a precursor or a large ligand, or was on Mo or a compound.", "In all 26 whole reactions that were checked against tabulated enthalpies (of metal halides, carbonyls and RuO₄), all four methods put the way from the gaseous precursor to the film too far uphill, by a mean 1.6 to 1.9 eV a molecule (47% to 57% of the mean size). Their spread doesn't show this error, and how it's shared among the steps is unknown.", "That check is of clean faces. Among spectators only two values were checked, water's binding among O on Ru and CO's barrier to burning among O on Rh (with 0.44 of a layer, against the measured 0.5), and the mean absolute error was 0.18 eV (20% of the mean size) in rev-vdW-DF2, 0.33 (37%) in r²SCAN+rVV10, 0.18 (21%) in optB88-vdW and 0.27 (30%) in RPBE. These are too few for a pass.", "A lower arrangement may exist. A fragment that is no step's reactant has seldom had such a start.", "Of 161 random states and tops on covered faces, a search twice as long from another seed found one lower by over 0.1 eV for 29 (18%), by 1.12 eV at most, and only a higher one for 25. It found one for 1 of the 2 that had none.", "In 14 random cases with no spin in the narrower cells, VASP's r²SCAN+rVV10 gave the saddles' heights over their two ends within 0.008 eV of this program's on average (1.0% of their mean size), and 0.04 eV at worst."], "search": "The learned potential PET-MAD relaxed 56 starts, and then 32 changes to the lowest. Some were set aside, as two spectators came within bonding distance (7 starts); one of the slab's atoms left its site (2 starts); it broke up (1 start). Another learned potential relaxed the lowest again. DFT relaxed 5 of the proposed structures.", "reaction": "Al(solid) + 4 CH4(g) + 2 NH3(g) → Al(Me-amd)* + 6.5 H2(g)", "its_energy_eV": {"covered": {"rev-vdW-DF2": 2.54, "r²SCAN+rVV10": 2.96, "optB88-vdW": 2.34, "RPBE": 4.08, "range": "1.74 eV, 58% of their mean size (0.62 eV without RPBE)", "signs": "agree"}, "clean": {"rev-vdW-DF2": 2.73, "r²SCAN+rVV10": 3.33, "optB88-vdW": 2.43, "RPBE": 4.93}}, "rise_from_the_clean_face_eV": {"rev-vdW-DF2": -0.18, "r²SCAN+rVV10": -0.37, "optB88-vdW": -0.09, "RPBE": -0.84, "range": "0.75 eV, 203% of their mean size (0.28 eV without RPBE)", "signs": "agree"}, "in_rev-vdW-DF2": {"bonded": "Al to 3 Al; Al to a spectator's N (×2)", "bonded_on_the_clean_face": "Al to 4 Al and 1 Cu; N to 1 Al; C to 1 Al; N to 2 Al", "bonds_to_the_slab_Å": {"Al1–Al(s)": [2.63, 3.02, 3.08]}, "own_bonds_Å": {"Al1–N6": 1.9, "C2–N6": 1.45, "Al1–C7": 2.31, "N6–C7": 1.34, "C7–C8": 1.49, "Al1–N12": 1.91, "C7–N12": 1.34, "N12–C13": 1.45}, "bader_charge_e": 1.6, "bader_charges_e": {"Al1": 2.43, "C2": 0.36, "N6": -1.38, "C7": 0.96, "C8": 0.02, "N12": -1.37, "C13": 0.36}, "work_function_eV": {"the_layer_alone": 4.26, "with_it": 3.03}, "wavenumbers_cm-1": "30 40 46 59 66 101 129 138 163 176 209 280 300 364 404 539 564 596 614 804 931 1012 1065 1094 1107 1129 1149 1264 1349 1385 1402 1421 1426 1443 1445 1449 1452 1493 1508 2911 2913 2962 2964 2972 3008 3017 3020 3063", "to_the_nearest_spectators_Å": ["Al1–N(l) 1.86", "Al1–N(l) 1.88", "H5–N(l) 2.86"], "structure_Å": "Al1 0.00 0.00 1.21; C2 2.57 -0.47 3.05; H3 2.98 0.50 3.39; H4 2.71 -1.21 3.85; H5 3.16 -0.81 2.19; N6 1.19 -0.35 2.65; C7 0.13 -0.50 3.47; C8 0.23 -0.90 4.90; H9 0.54 -1.96 4.97; H10 -0.73 -0.79 5.42; H11 0.99 -0.30 5.42; N12 -1.01 -0.27 2.80; C13 -2.35 -0.47 3.34; H14 -3.07 -0.10 2.60; H15 -2.50 0.08 4.28; H16 -2.57 -1.54 3.51; Al(s) 0.56 0.31 -1.34; Al(s) -2.14 -1.44 -0.47; Al(s) -1.96 1.81 -0.19; N(l) -0.07 1.51 0.13; N(l) -0.12 -1.29 -0.16; N(l) 2.90 -2.69 0.05"}, "notes": ["Al(Me-amd)* is bound differently on the clean face (Al to 4 Al and 1 Cu; N to 1 Al; C to 1 Al; N to 2 Al), so the two faces' values are of unlike states."], "notes_on_the_results": {"doubts": ["Al(Me-amd)*, with the layer, moves an atom of the slab by about 1.49 Å, so it doesn't simply lie on the face as that was cut."]}, "run_times": ["a search for a fragment's layers with the learned potential PET-MAD (112 atoms): 2,345 s on 16 vCPUs (AMD EPYC).", "anneals by molecular dynamics, and relaxations with a learned potential, and not DFT (100 atoms): 89 s on one shared H100.", "relaxations with a learned potential, and not DFT, 2 runs (100 to 116 atoms): 1 to 2 s each on one shared H100.", "rev-vdW-DF2 relaxation of a slab in our DFT code, 10 runs (100 to 116 atoms): 64 to 1,448 s each on 16 vCPUs (AMD EPYC, Intel Xeon).", "rev-vdW-DF2 single point on a slab in our DFT code, with a search for lower electronic states, 5 runs (100 to 116 atoms): 55 to 906 s each on 16 vCPUs (AMD EPYC, Intel Xeon).", "a search for a fragment's poses with the learned potential PET-MAD (104 atoms): 1,133 s on 16 vCPUs (AMD EPYC).", "a search for a fragment's poses among spectators with the learned potential PET-MAD (116 atoms): 504 s on 16 vCPUs (AMD EPYC).", "r²SCAN+rVV10 single point on a slab in our DFT code, with a search for lower electronic states, 2 runs (100 to 116 atoms): 147 to 242 s each on 16 vCPUs (AMD EPYC).", "optB88-vdW single point on a slab in our DFT code, with a search for lower electronic states, 2 runs (100 to 116 atoms): 59 to 112 s each on 16 vCPUs (AMD EPYC, Intel Xeon).", "RPBE single point on a slab in our DFT code, with a search for lower electronic states, 2 runs (100 to 116 atoms): 51 to 137 s each on 16 vCPUs (AMD EPYC, Intel Xeon).", "rev-vdW-DF2 force constants of an adsorbate by finite differences in our DFT code, 3 runs (116 atoms): 1,217 to 1,537 s each on 16 vCPUs (AMD EPYC, Intel Xeon)."]}